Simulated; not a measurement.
{"material": "amorphous C₄₅H₄₅B₁₀ at 2.194 g/cm³", "nominal_atomic_percent": {"B": 10.0, "C": 45.0, "H": 45.0}, "how_its_cells_were_made": "Learned potentials (NEPs) cooled 6 melts of about 147 atoms (starting temperature 4000 K) at 8.8 to 560 K/ps, at the stated density. Of several coolings of each, the amorphous one of lowest energy was annealed by the learned potential PET-MAD. The amorphous ones were 6 from NEP89. VASP, in r²SCAN+rVV10 without spin, then relaxed each glass's atoms at 0 K. Springs hindered gas molecules from forming while it was hot. The density is an input. So fast a quench leaves far more dangling bonds than a real film has, and the composition may really crystallise or unmix.", "cell": "Number 1 of 6. One cell's values scatter about the glass's.", "atoms_in_the_cell": {"B": 15, "C": 67, "H": 67}, "structure": {"method": "A learned potential's quench, last relaxed in r²SCAN+rVV10 by our DFT code.", "cubic_cell_side_angstrom": 9.217, "positions_angstrom": {"B": [[6.58, 3.15, 3.74], [3.58, 7.81, 2.1], [7.14, 8.81, 1.79], [4.81, 6.14, 0.66], [4.26, 0.88, 1.46], [7.54, 3.04, 9.05], [7.62, 8.18, 8.69], [3.28, 6.38, 1.35], [6.46, 5.55, 0.02], [3.83, 7.54, 0.12], [5.13, 8.89, 0.2], [3.96, 4.9, 1.59], [4.29, 2.48, 1.02], [5.29, 4.4, 3.94], [5.03, 4.53, 0.14]], "C": [[8.02, 1.08, 5.99], [5.84, 4.21, 6.56], [6.18, 6.99, 5.25], [0.69, 8.59, 0.52], [1.93, 8.13, 7.7], [2.68, 2.0, 6.22], [4.12, 6.85, 6.61], [7.51, 9.1, 5.21], [6.19, 6.72, 0.98], [3.47, 8.87, 1.02], [2.54, 4.07, 8.79], [6.48, 8.14, 0.55], [5.39, 9.01, 6.44], [8.06, 6.95, 7.82], [1.89, 6.32, 0.44], [5.1, 0.55, 2.76], [7.07, 2.03, 2.78], [1.01, 1.98, 4.3], [0.04, 5.52, 6.29], [5.05, 4.85, 5.43], [5.64, 1.01, 6.95], [4.16, 8.31, 6.72], [3.27, 6.17, 7.52], [4.6, 1.62, 7.79], [1.54, 5.61, 3.42], [6.52, 8.26, 5.94], [8.24, 4.61, 6.21], [2.57, 6.99, 8.47], [4.65, 8.33, 3.12], [0.42, 1.97, 8.72], [1.61, 3.2, 3.71], [9.18, 6.71, 7.02], [1.05, 8.94, 8.51], [6.91, 4.72, 3.35], [8.93, 8.5, 3.4], [1.56, 0.72, 3.66], [7.08, 4.87, 6.87], [0.3, 0.86, 6.4], [5.01, 6.27, 5.73], [3.96, 4.64, 3.14], [6.52, 4.03, 0.29], [3.72, 1.84, 5.14], [0.23, 0.48, 1.41], [0.79, 1.78, 0.93], [0.55, 0.92, 7.9], [7.03, 1.51, 7.05], [8.05, 7.77, 2.53], [1.85, 8.9, 4.7], [1.18, 1.97, 5.8], [0.96, 7.3, 1.17], [8.83, 6.8, 1.63], [3.18, 1.19, 7.43], [1.51, 4.83, 0.35], [3.75, 3.78, 0.44], [0.51, 0.16, 2.82], [5.05, 1.27, 9.21], [8.97, 3.23, 8.43], [2.95, 5.51, 3.94], [8.75, 8.3, 4.82], [6.98, 5.98, 7.75], [0.69, 8.74, 5.67], [2.89, 4.76, 7.49], [0.71, 4.34, 3.5], [6.54, 0.83, 2.49], [1.08, 7.6, 6.59], [3.09, 8.95, 7.22], [0.1, 4.48, 9.21]], "H": [[7.05, 7.97, 6.84], [7.52, 2.03, 0.45], [7.41, 7.17, 3.16], [8.93, 5.87, 2.16], [4.79, 1.24, 3.52], [3.37, 1.81, 1.63], [6.01, 6.48, 7.54], [4.76, 7.98, 8.52], [2.46, 0.92, 3.08], [2.78, 3.01, 6.55], [2.86, 5.19, 4.98], [0.78, 2.91, 6.15], [3.42, 2.21, 4.18], [1.02, 6.43, 3.9], [6.06, 1.62, 0.14], [2.1, 3.13, 8.5], [2.59, 1.46, 8.29], [6.33, 3.65, 1.3], [8.25, 6.57, 0.76], [2.75, 9.1, 5.23], [4.62, 2.7, 7.74], [7.07, 2.58, 7.15], [8.35, 0.61, 1.28], [4.03, 0.83, 5.01], [4.08, 4.4, 5.56], [5.34, 3.07, 3.89], [4.61, 2.36, 5.43], [8.3, 3.75, 5.58], [8.05, 1.88, 5.27], [7.39, 1.16, 8.01], [1.87, 1.78, 1.04], [8.84, 5.28, 8.69], [8.08, 2.2, 2.43], [0.11, 4.19, 2.61], [2.67, 9.19, 0.37], [3.64, 4.17, 7.02], [0.01, 4.38, 4.31], [5.22, 4.28, 7.45], [2.02, 7.94, 4.22], [4.37, 8.24, 4.16], [0.9, 5.37, 5.67], [6.96, 2.97, 4.83], [3.34, 6.52, 4.01], [1.98, 4.69, 6.88], [1.73, 6.97, 5.98], [9.16, 1.99, 4.08], [2.11, 2.96, 2.78], [1.47, 7.6, 2.09], [9.02, 3.41, 7.38], [6.15, 5.51, 3.19], [1.64, 4.44, 1.35], [6.48, 6.49, 1.97], [8.56, 7.24, 4.97], [1.64, 5.87, 2.4], [7.01, 0.26, 4.33], [6.13, 7.13, 4.18], [7.01, 6.31, 5.37], [5.04, 2.73, 1.89], [2.35, 3.54, 4.41], [7.3, 4.67, 2.34], [8.02, 9.2, 8.37], [0.42, 2.6, 1.53], [5.94, 3.19, 6.26], [5.46, 7.64, 2.96], [7.61, 5.15, 4.05], [8.77, 4.43, 0.93], [3.6, 3.62, 3.16]]}}, "density": {"method": "It's an input.", "g_per_cm3": 2.19}, "pressure": {"method": "The static pressure at that density, in r²SCAN+rVV10 by our DFT code.", "known_error": "It was within 1.5 GPa of VASP's in 19 films. It depends on the quench, and isn't a prediction of a deposited film's stress.", "caution": "Some of these results are doubtful; see the notes after them.", "gpa": 24.4, "notes_on_the_results": {"caution": ["At this density the quenched network is strongly compressed, so the values below aren't those of a film that is free of stress."]}}, "thermal_conductivity": {"method": "Calculated by the harmonic theory of Allen and Feldman, in r²SCAN+rVV10 without spin, by our plane-wave PAW DFT code. That relaxed the cell's atoms again at its volume, to 0.003 eV/Å, and found its force constants by perturbation theory, at 500 eV and the k-point (¼, ¼, ¼). They were interpolated to 4×4×4 wavevectors, with the long-ranged forces of the Born charges. A mode's diffusivity sums its couplings to the others by the heat flux, and we gave that sum's delta function a Gaussian's standard deviation of 2.5 meV, which is four spacings of the lower half of the modes. The modes have Bose–Einstein statistics, and the structure is frozen at every temperature. Anharmonicity, the long free paths of sound waves, any electrons' heat and a film's interfaces are left out.", "known_error": "It failed its check, and can read far too low. For 17 films of silicon nitride, silicon and carbon at room temperature, it gave a median 0.7 of the measured value, and 0.4 to 1.0 for eight in ten. It told them apart no better than one constant does. Hydrogenated silicon came out at a third of the measured value, and a bulk diamond-like carbon at under a tenth. Three carbon films read 0.8 to 1.5 at room temperature, and 0.4 to 0.9 at 100 K.", "cautions": ["Some of these results are doubtful; see the notes after them."], "at_300_k_w_per_m_k": 1.29, "along_x_y_and_z_at_300_k_w_per_m_k": [1.35, 1.35, 1.16], "by_temperature_w_per_m_k": {"100 K": 0.383, "150 K": 0.66, "200 K": 0.905, "250 K": 1.11, "300 K": 1.29, "400 K": 1.56, "500 K": 1.74, "600 K": 1.87}, "notes_on_the_results": {"cautions": ["In this cell, halving or doubling the Gaussian changes the value at 100 K by 21%."]}}, "dielectric_response": {"method": "Perturbation theory in r²SCAN+rVV10 by our DFT code, on a shifted 2×2×2 mesh, with the ions' part from the harmonic modes at Γ. One soft mode can dominate that part in a cell.", "known_error": "These weren't checked against measurements, and defect levels in a quenched cell's gap can inflate them. In 16 cells the electronic constant was a median 7% above that of a method in VASP, and the static one 11%.", "electronic_dielectric_constant": 6.51, "static_dielectric_constant": 7.64, "mean_born_charges_e": {"B": 0.84, "C": -0.21, "H": 0.02}}, "run_times": ["r²SCAN+rVV10 relaxation, perturbation theory with a field and Allen–Feldman sums in our DFT code (149 atoms): 655 s on 16 vCPUs (AMD EPYC)."]}